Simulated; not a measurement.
{"formula": "BaSr2MgSi2O8", "space_group": "P-3m1", "property": "point defect", "of": {"defect": "F on O's site", "site": ["O", "2d", "1/3", "2/3", 0.9988]}, "method": {"name": "r²SCAN supercell at one k-point, searched from several starting structures in PBEsol, corrected for its size, and set against HSE06's band edges", "program": "VASP 6.6.1, with our DFT code for the band edges and the permittivity, and pydefect 0.10.1 for the correction", "known_error": "Twenty donors' levels were 0.15 eV from measured ones on average, but the seven deeper than 0.1 eV were 0.4 off and the worst 1.4; formation energies were 0.5 eV off for Schottky and Frenkel pairs, nearly all in halides, and a like calculation of neutral oxygen vacancies was 0.8 eV off."}, "notes": ["The remaining notes are on the crystal's structure and ground state.", "The gap in r²SCAN is typically 20 to 30% too narrow, by our tests."], "caution": "Some of these results are doubtful; see the notes after them.", "structure": {"cell": {"a": 5.495, "c": 7.02}, "sites": [["Ba", "1a", 0, 0, 0], ["Sr", "2d", "1/3", "2/3", 0.3381], ["Mg", "1b", 0, 0, 0.5], ["Si", "2d", "1/3", "2/3", 0.7706], ["O", "2d", "1/3", "2/3", 0.9988], ["O", "6i", 0.1751, 0.8249, 0.6771]], "relaxed_in": "r²SCAN", "starting_structure": "a calculated one from the Materials Project"}, "values": {"host_band_gap_eV": 6.66, "stable_charges": [1, -1], "transition_levels": [{"charges": "+1/-1", "above_valence_band_eV": 5.21, "below_conduction_band_eV": 1.45}], "formation_energy_with_fermi_level_at_valence_band_top_eV": {"+1": -3.06, "0": 2.69, "-1": 7.35}, "formation_energy_with_fermi_level_in_mid_gap_eV": 0.27, "growth_for_these_energies": {"favours_the_defect": "most", "chemical_potentials_from_elements_at_0_K_eV": {"F": -5.29, "O": -4.79}, "in_equilibrium_with": ["elemental Si", "solid BaF₂ from the Materials Project", "solid SrF₂ from the Materials Project", "solid Mg₂SiO₄ from the Materials Project"]}}, "ground_state": {"method": "r²SCAN", "program": "our DFT code", "energy_above_hull_meV_per_atom": 0, "magnetic_order": "none"}, "notes_on_the_results": {"notes": ["Charges from +1 to −1 were calculated, in a supercell of 84 atoms whose images lie 9.5 Å apart. There, at one mean-value k-point, away from Γ, VASP relaxed ten defect structures with PBEsol, and then, with r²SCAN, the best at each charge that the defect held. A relaxation stops, often at its first step in the second functional, once it is predicted to gain under 4 meV more in the first or 8 meV in the second, and that gain is counted. One that runs out of steps may have up to 50 meV left. The size correction (after Kumagai and Oba) uses a static permittivity of 9.8 to 18.4 by axis. Of two sites it is on the one that is lowest at a charge of +1, by 0.41 eV in PBEsol. Its other charges were started only there, and on another site its levels may differ.", "Aligned by the mean electrostatic potential, HSE06's valence-band top lies 0.80 eV below r²SCAN's, and its conduction-band bottom 0.13 eV above r²SCAN's, whose gap is 5.74 eV with the supercell's settings. Unless it is said below, a deep level stays put while those edges move, so its depth changes by that edge's shift.", "The level (+1/−1) takes more than one electron at once (negative U), and there the charge 0 lies 0.55 eV higher.", "At a charge of +1, it has 1 Si at 1.66 Å and 1 Sr at 2.52 Å, where O had 1 Si at 1.60 Å and 1 Sr at 2.38 Å. At a charge of −1, it has 2 Si at 2.08 to 2.62 Å, 1 Sr at 2.31 Å, 3 O at 2.35 to 2.52 Å and 2 Ba at 2.77 to 2.95 Å, where O had 1 Si at 1.60 Å and 1 Sr at 2.38 Å, and lies 1.5 Å off the site.", "F₂ and O₂ are taken as no richer than at 1000 K and 1 bar, and all else is at 0 K. With the Fermi level less than 3.06 eV above the valence-band top its energy is below zero, so it would form until it had pushed the Fermi level back.", "Only the nearest neighbours are listed, so longer bonds may be left out. HSE06 often makes so wide a gap too narrow, by a few tenths of an eV or, in the widest, by over 2 eV, so levels may lie further from one edge or both than is given, and one just inside the true gap may be missed. The edges' error also passes into the formation energies of charged states, and of those with a shallow or localised carrier."]}, "run_times": {"this_property": ["Our DFT code, r²SCAN single point (14 atoms, 72 k-points): 6 s on 4 vCPUs (AMD EPYC).", "Our DFT code, HSE06 single point (14 atoms, 36 k-points): 16 s on 16 vCPUs (AMD EPYC).", "Our DFT code, r²SCAN single point with band energies (14 atoms, 108 k-points, bands at 4 k-points): 10 s on 4 vCPUs (AMD EPYC).", "Our DFT code, r²SCAN DFPT Γ-point phonons, permittivity and Born charges with their ground state (14 atoms, 72 k-points, further k-points of its own for the field's response): 21 s on 16 vCPUs (AMD EPYC).", "pydefect, finite-size charge corrections, 9 runs: 2 to 3 s each on 4 vCPUs, summing to 19 s.", "Its runs, timed or not, include those on the perfect crystal, and any on an element, but not those behind its hull of competing phases."]}}